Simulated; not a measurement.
{"material": "amorphous SiO₂/largely crystalline HfO₂ with an oxide layer of 75% Ac and 25% Lu", "family": "dipole layers between amorphous silica and largely crystalline hafnia", "design": {"dopant": "Ac", "codopant": "Lu", "share": 25}, "added_cations_1e14_per_cm2": {"Ac": 5.44, "Lu": 1.81}, "method": "Learned potentials made this structure. NEP89 quenched the two films, and PET-MAD relaxed them, and then, with every mass set to 25 u, melted the middle of the stack at 5000 K, held it at 3200 K for 4.5 ps, cooled it to 1400 K in 9 ps and then to 100 K, and relaxed it. r²SCAN at 500 eV (PAW, Γ point, dipole correction) then relaxed it for up to 12 steps, towards 0.12 eV/Å. Atoms tagged 0 stayed where the potentials put them, and those tagged 2 moved as one body. The undoped stacks' and crystalline oxides' values were calculated beforehand in the DFT code, with the same PAW files. A threshold shift is the vacuum step of a blank, which is the same stack with a layer of HfO₂, less this stack's.", "check_against_measurements": "This method missed its check: for six elements, differences between mean shifts were 0.32 V off, where 0.25 was allowed and predicting no change gives 0.44. That supports a large change's direction, and not its size. The other quantities are unchecked. No measured shift was compared for Ac. No measured shift was compared for Lu.", "limits": "There is no silicon channel, gate metal or fixed charge, and the layer was put at the interface by hand. The potentials have no explicit long-range electrostatics. PET-MAD's energies favour large dipoles more than r²SCAN's do, so it probably exaggerates differences between layers. The slab's free faces can set its gap. The melt's height is fixed by an assumed volume for each oxide, which the added thickness mostly repeats.", "note": "This is one small glass. Its step scatters from glass to glass by 0.6 to 1.2 V, depending on the layer, so only the mean of many is a prediction. A state's shares are as the DFT code divides it among the atoms, and another division would give other shares.", "zero_of_the_shifts": "The blank only adds HfO₂ to HfO₂, which should shift nothing, yet its vacuum step lies 0.26 ± 0.05 V from that of the stack with no layer, for an unknown cause. So the zero of these shifts is unsure by about that much, and those from the blank were mostly more negative than the measured ones.", "threshold_shift_of_all_cells_V": {"mean": -0.499, "standard_error": 0.071, "cells": 128, "mean_from_the_stack_with_no_layer": -0.234}, "r2SCAN": {"vacuum_step_hafnia_less_silica_eV": -0.888, "slab_gap_eV": 4.078, "highest_filled_state_shares": {"O": 0.94, "Si": 0.01, "Hf": 0.04, "Lu": 0.0, "Ac": 0.02}, "lowest_empty_state_shares": {"O": 0.64, "Si": 0.06, "Hf": 0.03, "Lu": 0.02, "Ac": 0.25}, "threshold_shift_V": -0.507, "largest_force_left_eV_per_angstrom": 0.06, "dopants": {"Ac": {"effective_coordination_number": 5.13, "oxygen_bond_angstrom": 2.513, "share_of_its_oxygens_on_Si": 0.58, "share_of_its_oxygens_on_Hf": 0.58}, "Lu": {"effective_coordination_number": 5.52, "oxygen_bond_angstrom": 2.213, "share_of_its_oxygens_on_Si": 0.82, "share_of_its_oxygens_on_Hf": 0.36}}, "Si_O_Si_bridges": 39, "oxygens_on_one_Si": 19, "O_O_bonds": 0}, "structure_from_the_learned_potentials": {"cell_angstrom": [10.5, 10.5, 30.0], "elements": "O O Si O Si O O O O O Si Si O O O O O O O Si O O Si O O O O O Si O O O O Si O Si O Si O O Si O O O Si O O O Si O Si Si Si Si Si O O O O O O O O O Si Si Si Si O Si O Si O O O Hf O O O O O O O Hf Hf O O O O O Hf Hf O O O O O O Hf Hf O O Hf O Hf O O Hf Hf O Hf Hf O O Hf O Hf O O Hf O O O O O O Hf O Hf O O Hf O O O Hf O Hf Hf O O Hf Hf O Lu Ac Lu Ac O Ac Ac Ac O O Ac O O O O O O O O O", "tags": "11101100100001111100010011001010101110101001101101000000001100000111111121221212111222211121221111211111122112211222122221212222112211121122211211111111111111111111", "positions_angstrom": [[4.257, 0.106, 11.467], [10.173, 4.296, 9.495], [1.152, 0.66, 9.29], [2.556, 7.418, 8.824], [4.427, 1.678, 12.08], [5.871, 1.994, 16.562], [2.048, 0.667, 7.997], [3.734, 3.728, 6.063], [1.296, 9.673, 9.952], [0.396, 8.59, 7.779], [4.088, 7.032, 8.474], [5.14, 9.681, 6.945], [4.251, 5.845, 7.386], [7.019, 9.777, 15.316], [4.738, 8.008, 12.087], [7.038, 4.472, 16.126], [0.359, 7.271, 10.084], [0.704, 3.604, 11.865], [7.866, 5.01, 7.674], [4.957, 4.532, 6.748], [5.914, 10.472, 8.146], [8.033, 0.07, 9.72], [1.022, 4.642, 8.637], [4.654, 8.32, 7.684], [9.028, 2.417, 10.832], [6.127, 8.878, 10.148], [7.579, 8.41, 7.975], [7.849, 2.363, 8.414], [7.226, 2.91, 16.403], [9.134, 9.117, 5.903], [8.151, 2.302, 15.157], [1.551, 3.405, 7.725], [7.097, 4.231, 10.079], [1.189, 8.236, 9.127], [6.537, 9.944, 12.537], [9.774, 3.913, 11.032], [8.088, 7.616, 13.748], [7.139, 3.821, 8.494], [3.156, 6.006, 12.339], [9.204, 5.132, 5.531], [2.0, 3.195, 10.948], [6.347, 9.361, 5.869], [3.873, 10.435, 6.271], [2.178, 4.431, 9.872], [8.278, 9.033, 14.539], [7.524, 7.031, 5.788], [5.603, 5.266, 11.961], [3.165, 2.785, 12.035], [2.306, 0.413, 6.413], [1.728, 1.759, 10.294], [7.704, 5.474, 6.126], [7.001, 9.549, 8.969], [0.225, 5.644, 5.919], [2.143, 3.384, 6.183], [7.676, 8.526, 6.35], [5.615, 3.677, 7.965], [6.231, 4.824, 5.719], [2.024, 1.841, 5.68], [4.648, 6.532, 9.915], [10.167, 1.089, 8.847], [0.423, 7.21, 5.463], [0.58, 5.734, 7.513], [1.295, 9.807, 5.748], [1.266, 4.502, 5.354], [0.193, 8.676, 6.188], [4.482, 6.411, 11.535], [6.382, 3.878, 11.501], [8.749, 1.518, 9.468], [7.228, 3.414, 12.805], [2.572, 9.821, 17.224], [4.878, 1.455, 13.596], [5.473, 9.409, 11.519], [9.28, 6.951, 22.811], [2.806, 6.948, 15.278], [7.53, 9.704, 24.584], [5.783, 8.415, 24.205], [3.93, 8.944, 16.644], [2.285, 4.431, 22.621], [4.028, 5.147, 20.911], [4.034, 2.021, 24.643], [9.226, 8.31, 18.764], [0.763, 1.998, 17.325], [3.613, 4.141, 16.55], [9.286, 3.172, 24.209], [0.532, 0.587, 23.11], [5.788, 4.423, 22.624], [0.536, 2.021, 24.638], [4.014, 0.229, 21.04], [0.63, 0.363, 20.943], [5.555, 2.906, 19.15], [9.281, 8.416, 24.203], [9.355, 9.577, 20.405], [4.028, 9.705, 24.579], [7.532, 7.264, 24.631], [0.305, 3.234, 20.227], [2.112, 5.773, 18.969], [9.356, 0.624, 19.025], [0.672, 8.351, 20.383], [7.532, 5.832, 23.105], [7.403, 1.656, 19.376], [7.596, 0.403, 20.991], [9.478, 8.69, 15.641], [5.63, 9.525, 20.506], [2.709, 2.818, 19.275], [2.384, 9.431, 20.559], [4.029, 7.266, 24.631], [4.032, 4.461, 24.577], [2.156, 4.456, 20.433], [0.933, 1.635, 19.202], [0.528, 9.706, 24.575], [4.03, 5.834, 23.105], [7.527, 7.096, 19.104], [7.514, 5.722, 20.983], [7.536, 2.019, 24.646], [4.033, 0.587, 23.117], [0.534, 4.462, 24.572], [0.811, 7.686, 15.67], [5.786, 9.674, 22.626], [2.283, 6.954, 22.807], [5.786, 3.169, 24.211], [2.285, 1.701, 22.823], [2.068, 10.384, 18.756], [5.782, 6.948, 22.814], [1.746, 8.223, 17.623], [2.28, 9.677, 22.621], [9.284, 4.426, 22.621], [2.285, 3.173, 24.207], [5.785, 1.698, 22.829], [4.115, 2.611, 17.657], [7.405, 8.424, 20.577], [9.283, 1.702, 22.825], [7.534, 0.584, 23.118], [0.492, 5.668, 20.969], [9.158, 5.728, 18.977], [1.601, 9.933, 15.881], [2.281, 8.418, 24.2], [0.172, 6.338, 16.901], [5.896, 4.451, 20.441], [0.531, 5.836, 23.099], [7.537, 4.46, 24.579], [9.276, 9.677, 22.624], [9.266, 4.518, 20.555], [0.384, 6.93, 18.814], [0.533, 7.266, 24.627], [7.12, 1.222, 13.556], [2.421, 4.864, 14.318], [5.706, 10.049, 16.974], [9.765, 0.66, 16.31], [5.98, 5.702, 18.915], [4.045, 6.643, 17.737], [10.183, 7.595, 12.223], [3.371, 9.081, 14.098], [8.158, 2.465, 17.673], [3.598, 0.753, 17.069], [8.381, 5.148, 14.274], [5.516, 2.501, 11.178], [9.156, 5.115, 11.891], [8.905, 10.323, 13.738], [7.691, 3.213, 20.563], [0.291, 6.046, 14.212], [4.028, 8.361, 19.979], [6.017, 0.233, 18.938], [1.287, 8.537, 13.605], [6.274, 8.155, 17.941]]}, "structure_after_r2SCAN": {"cell_angstrom": [10.5, 10.5, 30.0], "elements": "O O Si O Si O O O O O Si Si O O O O O O O Si O O Si O O O O O Si O O O O Si O Si O Si O O Si O O O Si O O O Si O Si Si Si Si Si O O O O O O O O O Si Si Si Si O Si O Si O O O Hf O O O O O O O Hf Hf O O O O O Hf Hf O O O O O O Hf Hf O O Hf O Hf O O Hf Hf O Hf Hf O O Hf O Hf O O Hf O O O O O O Hf O Hf O O Hf O O O Hf O Hf Hf O O Hf Hf O Lu Ac Lu Ac O Ac Ac Ac O O Ac O O O O O O O O O", "tags": "11101100100001111100010011001010101110101001101101000000001100000111111121221212111222211121221111211111122112211222122221212222112211121122211211111111111111111111", "positions_angstrom": [[4.263, 0.159, 11.362], [10.165, 4.27, 9.46], [1.142, 0.667, 9.288], [2.556, 7.418, 8.824], [4.419, 1.727, 12.008], [5.877, 2.17, 16.462], [2.048, 0.667, 7.997], [3.734, 3.728, 6.063], [1.29, 9.68, 9.947], [0.396, 8.59, 7.779], [4.088, 7.032, 8.474], [5.14, 9.681, 6.945], [4.251, 5.845, 7.386], [7.024, 10.034, 15.24], [4.748, 8.075, 12.07], [7.005, 4.636, 16.039], [0.343, 7.268, 10.058], [0.676, 3.618, 11.849], [7.866, 5.01, 7.674], [4.957, 4.532, 6.748], [5.914, 10.472, 8.146], [8.029, 0.075, 9.71], [1.022, 4.642, 8.637], [4.654, 8.32, 7.684], [9.021, 2.428, 10.823], [6.141, 8.857, 10.131], [7.579, 8.41, 7.975], [7.849, 2.363, 8.414], [7.233, 3.083, 16.305], [9.134, 9.117, 5.903], [8.168, 2.469, 15.079], [1.551, 3.405, 7.725], [7.099, 4.275, 10.053], [1.189, 8.236, 9.127], [6.549, 10.064, 12.427], [9.757, 3.942, 11.014], [7.972, 7.79, 13.742], [7.139, 3.821, 8.494], [3.189, 6.022, 12.281], [9.204, 5.132, 5.531], [1.974, 3.214, 10.946], [6.347, 9.361, 5.869], [3.873, 10.435, 6.271], [2.169, 4.45, 9.866], [8.254, 9.196, 14.502], [7.524, 7.031, 5.788], [5.684, 5.378, 11.956], [3.121, 2.778, 12.028], [2.306, 0.413, 6.413], [1.692, 1.779, 10.282], [7.704, 5.474, 6.126], [7.001, 9.549, 8.969], [0.225, 5.644, 5.919], [2.143, 3.384, 6.183], [7.676, 8.526, 6.35], [5.615, 3.677, 7.965], [6.231, 4.824, 5.719], [2.024, 1.841, 5.68], [4.676, 6.557, 9.902], [10.155, 1.074, 8.829], [0.423, 7.21, 5.463], [0.58, 5.734, 7.513], [1.295, 9.807, 5.748], [1.266, 4.502, 5.354], [0.193, 8.676, 6.188], [4.516, 6.474, 11.528], [6.364, 3.946, 11.467], [8.751, 1.526, 9.472], [7.194, 3.435, 12.746], [2.57, 10.051, 17.13], [4.869, 1.466, 13.52], [5.475, 9.462, 11.469], [9.343, 7.2, 22.712], [2.781, 7.17, 15.188], [7.593, 9.953, 24.486], [5.846, 8.664, 24.106], [3.931, 9.191, 16.536], [2.347, 4.68, 22.522], [4.087, 5.39, 20.809], [4.097, 2.27, 24.545], [9.299, 8.565, 18.688], [0.771, 2.239, 17.229], [3.651, 4.377, 16.539], [9.349, 3.421, 24.11], [0.595, 0.836, 23.012], [5.851, 4.672, 22.526], [0.599, 2.27, 24.539], [4.075, 0.49, 20.948], [0.692, 0.624, 20.856], [5.6, 3.153, 19.07], [9.344, 8.665, 24.104], [9.421, 9.824, 20.306], [4.09, 9.954, 24.48], [7.594, 7.512, 24.533], [0.351, 3.508, 20.107], [2.166, 6.01, 18.877], [9.408, 0.873, 18.95], [0.735, 8.605, 20.308], [7.595, 6.081, 23.006], [7.442, 1.912, 19.301], [7.646, 0.658, 20.907], [9.434, 8.865, 15.617], [5.677, 9.783, 20.404], [2.753, 3.047, 19.198], [2.43, 9.688, 20.455], [4.092, 7.514, 24.532], [4.095, 4.71, 24.478], [2.211, 4.704, 20.329], [0.97, 1.899, 19.095], [0.59, 9.955, 24.477], [4.093, 6.083, 23.006], [7.578, 7.366, 18.988], [7.579, 5.99, 20.892], [7.599, 2.268, 24.547], [4.096, 0.836, 23.018], [0.597, 4.711, 24.474], [0.8, 7.912, 15.553], [5.849, 9.923, 22.528], [2.346, 7.203, 22.708], [5.849, 3.418, 24.113], [2.348, 1.95, 22.724], [2.088, 10.631, 18.662], [5.845, 7.196, 22.716], [1.781, 8.464, 17.553], [2.342, 9.926, 22.522], [9.347, 4.675, 22.523], [2.348, 3.422, 24.108], [5.848, 1.947, 22.731], [4.145, 2.828, 17.595], [7.442, 8.68, 20.468], [9.346, 1.951, 22.726], [7.596, 0.833, 23.019], [0.548, 5.92, 20.881], [9.205, 5.983, 18.869], [1.576, 10.152, 15.804], [2.344, 8.666, 24.102], [0.257, 6.53, 16.814], [5.96, 4.722, 20.326], [0.594, 6.085, 23.0], [7.6, 4.709, 24.481], [9.339, 9.926, 22.526], [9.324, 4.79, 20.449], [0.449, 7.17, 18.698], [0.595, 7.515, 24.528], [7.133, 1.302, 13.519], [2.327, 5.06, 14.306], [5.69, 10.321, 16.88], [9.738, 0.845, 16.263], [6.048, 5.964, 18.814], [4.072, 6.895, 17.592], [10.094, 7.848, 12.161], [3.346, 9.362, 13.993], [8.165, 2.664, 17.58], [3.594, 0.99, 16.976], [8.294, 5.33, 14.167], [5.443, 2.617, 11.1], [9.129, 5.16, 11.823], [8.917, 10.416, 13.629], [7.755, 3.484, 20.45], [0.214, 6.328, 14.143], [4.077, 8.63, 19.873], [6.056, 0.49, 18.846], [1.238, 8.775, 13.528], [6.337, 8.432, 17.826]]}, "run_times": ["melt and quench of 2 cells with the learned potential PET-MAD, 64 runs (164 atoms): 3,224 to 7,169 s each on 4 vCPUs (AMD EPYC, Intel Xeon).", "r²SCAN relaxation, 128 runs (164 atoms): 343 to 2,541 s each on 16 vCPUs (AMD EPYC, Intel Xeon).", "HSE06 single point, 4 runs (164 atoms): 760 to 2,092 s each on 16 vCPUs (AMD EPYC, Intel Xeon)."]}